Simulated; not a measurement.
{"formula": "InGeSe", "space_group": "R-3m", "property": "point defect", "of": {"defect": "N on Se's site"}, "method": {"name": "r²SCAN+rVV10 supercell at one k-point, searched from several starting structures in PBEsol, corrected for its size, and set against HSE06's band edges", "program": "VASP 6.6.1, with our DFT code for the band edges and the permittivity, and pydefect 0.10.1 for the correction", "known_error": "Twenty-four acceptors' levels were 0.26 eV from measured ones on average, and mostly too deep; formation energies were 0.5 eV off for Schottky and Frenkel pairs, nearly all in halides, and a like calculation of neutral oxygen vacancies was 0.8 eV off."}, "notes": ["Charges from +1 to −1 were calculated, in a supercell of 48 atoms whose images lie 10.6 Å apart. There, at one mean-value k-point, away from Γ, VASP relaxed eight defect structures with PBEsol, and then, with r²SCAN+rVV10, the best at each charge that the defect held. A relaxation stops, often at its first step in the second functional, once it is predicted to gain under 4 meV more in the first or 8 meV in the second, and that gain is counted. One that runs out of steps may have up to 50 meV left. The size correction (after Kumagai and Oba) uses a static permittivity of 8.6 to 12.0 by axis, from our DFT code's perturbation theory with r²SCAN. That functional gives this crystal a direct gap of only 0.43 eV, so the permittivity is a rough one, from a coarse k-mesh that avoids the points of high symmetry.", "N₂ is taken as no richer than at 1000 K and 1 bar, and all else is at 0 K.", "Only the nearest neighbours are listed, so longer bonds may be left out."], "caution": "Some of these results are doubtful; see the notes after them.", "values": {"host_band_gap_eV": 0.75, "stable_charges": [0, -1], "transition_levels": [{"charges": "0/-1", "above_valence_band_eV": 0.02, "below_conduction_band_eV": 0.72, "kind": "shallow acceptor"}], "formation_energy_with_fermi_level_at_valence_band_top_eV": {"0": 2.44, "-1": 2.46}, "formation_energy_with_fermi_level_in_mid_gap_eV": 2.09, "growth_for_these_energies": {"favours_the_defect": "most", "chemical_potentials_from_elements_at_0_K_eV": {"N": -1.03, "Se": -1.31}, "in_equilibrium_with": ["the phases into which the crystal would decompose, in its place", "elemental In", "N₂ gas at 1000 K and 1 bar", "solid InSe from the Materials Project"]}}, "structure": {"cell": {"a": 4.016, "c": 35.146}, "sites": [["In", "6c", 0, 0, 0.2529], ["Ge", "6c", 0, 0, 0.1784], ["Se", "6c", 0, 0, 0.3779]], "relaxed_in": "r²SCAN+rVV10", "starting_structure": "a calculated one from the Alexandria database"}, "ground_state": {"method": "r²SCAN+rVV10", "program": "our DFT code", "energy_above_hull_meV_per_atom": 6, "magnetic_order": "none"}, "notes_on_the_results": {"notes": ["Aligned by the mean electrostatic potential, HSE06's valence-band top lies 0.15 eV below r²SCAN+rVV10's, and its conduction-band bottom 0.19 eV above r²SCAN+rVV10's, whose gap is 0.41 eV with the supercell's settings. Unless it is said below, a deep level stays put while those edges move, so its depth changes by that edge's shift.", "The level (0/−1) is shallow: no deeper state of its hole was found by a search that began in PBEsol, and a hydrogen-like model with a calculated band mass of 0.2 free-electron masses binds it by roughly 0.023 eV.", "At a charge of −1, it has 3 In at 2.13 Å, where Se had 3 In at 2.64 Å, and lies 0.5 Å off the site.", "These energies put the crystal 6 meV per atom above its competing phases of other formulas, which is within the functional's error, so it is taken as level with them, which narrows the chemical potentials' range or fixes them.", "With the Fermi level at the valence-band top, the formation energy is 3.09 eV at a charge of +1. By these runs that charge is never stable, and in a larger cell the defect may not keep it.", "The remaining notes are on the crystal's structure and ground state.", "In r²SCAN+rVV10, a gap as narrow as this crystal's is often half the real one, or less."]}, "run_times": {"this_property": ["Our DFT code, r²SCAN single point, 2 runs (6 atoms): 4 s (100 k-points) and 13 s (338 k-points) on 4 vCPUs.", "Our DFT code, r²SCAN single point with band energies, 3 runs (6 atoms): from 6 s (98 k-points, bands at 4 k-points) to 8 s (169 k-points, bands at 88 k-points) on 4 vCPUs, summing to 21 s.", "Our DFT code, HSE06 single point (6 atoms, 98 k-points): 21 s on 16 vCPUs (AMD EPYC).", "Our DFT code, r²SCAN DFPT permittivity and Born charges with their ground state (6 atoms, 64 k-points): 5.1 min on 4 vCPUs (AMD EPYC).", "Our DFT code, r²SCAN DFPT Γ-point phonons with their ground state (6 atoms, 64 k-points): 9.5 min on 4 vCPUs (AMD EPYC).", "pydefect, finite-size charge corrections, 8 runs: 2 to 3 s each on 4 vCPUs (Intel Xeon), summing to 19 s.", "Its runs, timed or not, include those on the perfect crystal, and any on an element, but not those behind its hull of competing phases."]}}